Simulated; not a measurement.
{"material": "I-4 Ni₃P(110) on Fm-3m YH₂(110)", "family": "joints between two conductors", "design": {"substrate": "YH2", "film": "Ni3P", "fit": 1}, "method": "One abrupt interface between two stoichiometric slabs in vacuum, at 0 K, with the film strained to the substrate. Indices are on the axes of each space group's standard setting. Each crystal was relaxed beforehand in r²SCAN+rVV10 in VASP. The learned potential PET-MAD ranked its faces and endings, and with D3 chose the arrangement, and but for magnetic metals and some other magnets set the film's thinning and inner displacements and each slab's far face, which DFT holds as they are. r²SCAN+rVV10 in our DFT code (PAW, 480 eV, dipole correction) relaxed up to 6 Å on each side of the interface, and the same atoms of each slab alone, for up to three pairs of endings. The values are those of the pair with the highest work of separation less the cost of its two cuts, which is the potential's less what the bare slabs gain in DFT.", "check_against_measurements": {"summary": "The works were compared with published values for 30 pairs. The 6 pairs of solid elements, whose values rest on estimated surface energies, were 0.27 J/m² off (root mean square), but the 24 of a metal on a carbide, nitride or boride, mostly measured as liquid drops and then raised by 28% (the median by which the solid metals' calculated surface energies exceed their liquids' measured surface tensions), were 1.3 J/m² too high on average, and their differences hardly beat predicting none (1.15 against 1.26 J/m²). The work functions of 41 faces, nearly all of elements, were 0.31 eV off, and 0.11 eV too low on average. Works between other compounds, and the distance, are unchecked. About a fifth of the library was added after this comparison: most of its magnets, ordered alloys and semimetals, every crystal of over 24 atoms, and those with Pr, Nd or a noble gas.", "properties": {"work of separation": {"bar": "missed, with an error in a change of 1.18 J/m², against a bar of 0.45 and 1.44 for predicting no change", "least_change_taken_as_resolved": "1.45 J/m²"}, "contact potential": {"bar": "missed, with an error in a change of 0.41 eV, against a bar of 0.30 and 0.82 for predicting no change", "least_change_taken_as_resolved": "0.45 eV"}}}, "warnings": ["Nothing tests how far the two crystals would react in time, or whether this interface could be grown. Other faces, endings or oxygen contents can give very different values."], "substrate": {"formula": "YH2", "space_group": "Fm-3m", "lattice_lengths_A": [5.192, 5.192, 5.192], "face": "(110)", "cells_in_the_ending": 1, "outer_planes_before_relaxing": "YH₂, YH₂ at 1.8 Å", "on_the_relaxed_bare_face": "each element's outermost atom lies at a depth of 0.0 Å for H and 0.3 Å for Y", "bare_work_function_eV": 1.77}, "film": {"formula": "Ni3P", "space_group": "I-4", "lattice_lengths_A": [8.844, 8.844, 4.317], "face": "(110)", "cells_in_the_ending": 1, "outer_planes_before_relaxing": "Ni₂, NiP at 0.4 Å, P at 1.0 Å, Ni at 1.3 Å", "on_the_relaxed_bare_face": "each element's outermost atom lies at a depth of 0.0 Å for Ni and 0.1 Å for P", "note": "The lattice lengths are the unstrained crystal's, and the bare levels the strained film's.", "bare_work_function_eV": 4.87}, "fit": "3 cells of Ni₃P(110) on 4 of YH₂(110), with [1-11] along [1-1-2], in 76.2 Å² and 180 atoms; the film is strained by −1.8% and −4.1% in the plane and +3.6% along its normal", "values": {"work_of_separation_J_per_m2": 2.05, "shortest_distance_across_A": 1.65, "contact_potential_eV": 3.09}, "standard_errors": {}, "definitions": {"work_of_separation_J_per_m2": "The energy to part the interface into two relaxed slabs, with the film still strained.", "shortest_distance_across_A": "The shortest distance between an atom of the substrate and one of the film.", "contact_potential_eV": "The film's work function less the substrate's, on the bare faces that join."}, "search": ["the learned potential PET-MAD, with D3's dispersion, relaxed 32 placings, and has a work of separation of 2.37 J/m² for this one", "YH₂ ends, before relaxing and in one cell of its face, in YH₂, YH₂ at 1.8 Å", "Ni₃P ends, before relaxing and in one cell of its face, in Ni₂, NiP at 0.4 Å, P at 1.0 Å, Ni at 1.3 Å"], "other_endings": [], "bonding": "shortest distance across 1.65 Å (Ni–H, the film's atom first); contacts within 1.17 times their covalent radii and 0.7 Å of both atoms' shortest: Ni–H 5.2 per nm² at 1.65–1.73 Å, Ni–Y 9.2 per nm² at 2.56–3.28 Å, P–Y 5.2 per nm² at 2.92–3.27 Å", "structure": {"cell_A": [[3.671, 5.192, 0.0], [-11.013, 5.192, 0.0], [0.0, 0.0, 38.4]], "symbols": "Y H H Y H H Y H H Y H H Y H H Y H H Y H H Y H H Y H H Y H H Y H H Y H H Y H H Y H H Y H H Y H H Y H H Y H H Y H H Y H H Y H H Y H H Y H H Y H H Y H H Y H H Y H H Y H H Ni Ni P Ni P Ni Ni Ni Ni Ni Ni P Ni P Ni Ni Ni Ni P Ni P Ni Ni Ni Ni Ni Ni P Ni P Ni Ni Ni Ni P Ni P Ni Ni Ni Ni Ni Ni P Ni P Ni Ni Ni Ni P Ni P Ni Ni Ni Ni Ni Ni P Ni P Ni Ni Ni Ni P Ni P Ni Ni Ni Ni Ni Ni P Ni P Ni Ni Ni Ni P Ni P Ni Ni Ni Ni Ni Ni P Ni P Ni Ni", "substrate_atoms": 84, "positions_from_the_learned_potential_A": [[-7.33, 5.19, 7.27], [-5.5, 6.42, 6.96], [-5.5, 9.15, 6.96], [-5.5, 7.79, 8.87], [-7.34, 9.07, 8.93], [-7.34, 6.51, 8.92], [-7.34, 5.19, 10.77], [-5.51, 6.51, 10.76], [-5.51, 9.07, 10.75], [-5.51, 7.79, 12.59], [-7.34, 9.09, 12.59], [-7.34, 6.49, 12.59], [-7.36, 5.19, 14.4], [-5.52, 6.48, 14.43], [-5.52, 9.09, 14.43], [-5.52, 7.76, 16.27], [-7.36, 9.07, 16.29], [-7.35, 6.5, 16.26], [-7.28, 5.16, 18.09], [-5.51, 6.29, 17.79], [-5.45, 8.95, 18.28], [-3.66, 5.19, 7.27], [-1.83, 6.42, 6.96], [-5.5, 3.96, 6.96], [-5.5, 2.6, 8.87], [-7.34, 3.88, 8.93], [-3.67, 6.51, 8.92], [-3.67, 5.19, 10.77], [-1.84, 6.51, 10.76], [-5.51, 3.88, 10.75], [-1.84, 7.79, 12.59], [-7.34, 3.89, 12.59], [-3.67, 6.49, 12.59], [-3.68, 5.19, 14.38], [-1.83, 6.47, 14.41], [-5.52, 3.92, 14.39], [-5.52, 2.62, 16.2], [-7.38, 3.88, 16.26], [-3.65, 6.49, 16.22], [-3.73, 5.14, 18.0], [-1.87, 6.69, 18.08], [-5.48, 3.77, 18.07], [-11.0, 5.19, 7.27], [-9.17, 6.42, 6.96], [1.85, 3.96, 6.96], [-9.17, 7.79, 8.87], [0.0, 3.88, 8.93], [0.0, 1.32, 8.92], [-7.34, 10.38, 10.77], [-9.18, 6.51, 10.76], [1.84, 3.88, 10.75], [1.84, 2.6, 12.59], [0.0, 3.89, 12.59], [0.0, 1.3, 12.59], [-7.34, 10.38, 14.41], [-9.19, 6.5, 14.47], [1.84, 3.89, 14.46], [1.81, 2.58, 16.34], [0.06, 3.95, 16.32], [0.01, 1.32, 16.28], [-7.36, 10.33, 18.11], [-9.16, 6.17, 17.71], [1.66, 3.84, 18.4], [0.01, 5.19, 7.27], [-1.83, 1.23, 6.96], [-1.82, 3.96, 6.96], [-1.83, 2.6, 8.87], [-3.67, 3.88, 8.93], [0.0, 6.51, 8.92], [0.0, 5.19, 10.77], [-1.84, 1.32, 10.76], [-1.84, 3.88, 10.75], [-1.84, 2.6, 12.59], [-3.67, 3.89, 12.59], [0.0, 6.49, 12.59], [0.01, 5.19, 14.41], [-1.83, 1.31, 14.48], [-1.82, 3.9, 14.47], [-1.8, 2.62, 16.37], [-3.69, 3.86, 16.19], [-0.04, 6.54, 16.22], [-0.08, 5.44, 18.19], [1.83, 6.06, 17.51], [-1.81, 4.39, 17.5], [-6.72, 7.69, 31.44], [-9.18, 7.14, 31.34], [2.55, 3.91, 31.29], [-10.33, 5.02, 31.05], [-5.06, 8.79, 30.63], [-7.9, 5.58, 30.21], [-5.88, 7.01, 29.26], [-8.05, 8.03, 29.25], [-9.91, 6.68, 28.81], [-5.99, 9.47, 28.7], [-7.65, 5.78, 27.83], [-7.92, 9.29, 27.5], [-6.36, 7.77, 26.86], [-8.37, 3.99, 26.9], [-8.72, 7.52, 26.51], [-10.06, 5.39, 26.5], [2.97, 4.27, 25.15], [-7.98, 5.43, 25.17], [-7.22, 7.39, 24.78], [-5.3, 8.47, 24.76], [-9.95, 5.28, 24.21], [-9.17, 7.32, 23.88], [-7.07, 8.7, 23.02], [-6.77, 6.26, 22.92], [-8.69, 4.9, 22.53], [0.15, 0.88, 22.44], [-8.86, 7.53, 21.53], [-6.71, 7.59, 21.09], [-7.59, 9.57, 20.73], [-9.59, 5.74, 20.58], [-7.5, 5.7, 20.58], [-5.27, 8.79, 19.94], [1.84, 5.96, 31.44], [-0.61, 5.41, 31.34], [-3.57, 2.18, 31.29], [-1.77, 3.29, 31.05], [-0.16, 1.87, 30.63], [0.67, 3.85, 30.21], [2.68, 5.27, 29.26], [0.51, 6.3, 29.25], [-1.35, 4.95, 28.81], [-1.1, 2.55, 28.7], [0.92, 4.05, 27.83], [-3.02, 2.37, 27.5], [-1.47, 0.85, 26.86], [0.2, 2.26, 26.9], [-0.15, 5.79, 26.51], [-1.5, 3.66, 26.5], [-3.08, 2.51, 25.08], [0.55, 3.74, 25.14], [1.3, 5.67, 24.66], [-0.5, 1.6, 24.77], [-1.36, 3.54, 24.1], [-0.6, 5.57, 23.67], [-2.18, 1.78, 22.8], [1.79, 4.57, 22.77], [-0.07, 3.26, 22.37], [-2.34, 4.22, 22.31], [-0.41, 5.91, 21.21], [1.72, 5.81, 20.89], [-2.74, 2.65, 20.16], [-0.99, 3.9, 20.48], [1.14, 3.87, 19.97], [-0.32, 1.83, 20.2], [-4.28, 4.23, 31.44], [-6.73, 3.68, 31.34], [-6.02, 5.64, 31.29], [-4.21, 6.75, 31.05], [-2.61, 5.33, 30.63], [-1.78, 7.31, 30.21], [-3.44, 3.54, 29.26], [-5.61, 4.57, 29.25], [-3.79, 8.41, 28.81], [-3.54, 6.01, 28.7], [-1.53, 7.52, 27.83], [-5.47, 5.83, 27.5], [-3.92, 4.31, 26.86], [-2.25, 5.72, 26.9], [-6.27, 4.06, 26.51], [-3.94, 7.12, 26.5], [-5.52, 5.95, 25.12], [-1.88, 7.16, 25.12], [-4.78, 3.91, 24.7], [-2.89, 5.02, 24.74], [-3.82, 6.98, 24.08], [-6.71, 3.82, 23.77], [-4.6, 5.23, 22.87], [-4.36, 2.8, 22.79], [-2.56, 6.7, 22.36], [-4.78, 7.76, 22.24], [-6.34, 3.92, 21.4], [-4.28, 3.98, 20.89], [-5.1, 6.02, 20.46], [-3.49, 7.46, 20.35], [-5.25, 2.56, 19.32], [-2.65, 5.41, 20.3]], "relaxed_positions_A": [[-7.33, 5.19, 7.27], [-5.5, 6.42, 6.96], [-5.5, 9.15, 6.96], [-5.5, 7.79, 8.87], [-7.34, 9.07, 8.93], [-7.34, 6.51, 8.92], [-7.34, 5.19, 10.77], [-5.51, 6.51, 10.76], [-5.51, 9.07, 10.75], [-5.51, 7.79, 12.59], [-7.34, 9.09, 12.59], [-7.34, 6.49, 12.59], [-7.35, 5.19, 14.42], [-5.52, 6.49, 14.4], [-5.51, 9.09, 14.42], [-5.52, 7.74, 16.23], [-7.39, 9.05, 16.31], [-7.36, 6.5, 16.27], [-7.28, 5.18, 18.1], [-5.51, 6.36, 17.86], [-5.45, 8.94, 18.26], [-3.66, 5.19, 7.27], [-1.83, 6.42, 6.96], [-5.5, 3.96, 6.96], [-5.5, 2.6, 8.87], [-7.34, 3.88, 8.93], [-3.67, 6.51, 8.92], [-3.67, 5.19, 10.77], [-1.84, 6.51, 10.76], [-5.51, 3.88, 10.75], [-1.84, 7.79, 12.59], [-7.34, 3.89, 12.59], [-3.67, 6.49, 12.59], [-3.69, 5.19, 14.38], [-1.83, 6.46, 14.41], [-5.52, 3.92, 14.38], [-5.51, 2.64, 16.17], [-7.38, 3.86, 16.27], [-3.65, 6.5, 16.23], [-3.75, 5.14, 18.01], [-1.89, 6.69, 18.04], [-5.52, 3.78, 18.07], [-11.0, 5.19, 7.27], [-9.17, 6.42, 6.96], [1.85, 3.96, 6.96], [-9.17, 7.79, 8.87], [0.0, 3.88, 8.93], [0.0, 1.32, 8.92], [-7.34, 10.38, 10.77], [-9.18, 6.51, 10.76], [1.84, 3.88, 10.75], [1.84, 2.6, 12.59], [0.0, 3.89, 12.59], [0.0, 1.3, 12.59], [-7.33, 10.38, 14.4], [-9.19, 6.49, 14.45], [1.84, 3.9, 14.46], [1.79, 2.55, 16.28], [0.06, 3.95, 16.33], [-0.01, 1.3, 16.29], [-7.34, 10.32, 18.12], [-9.16, 6.22, 17.79], [1.65, 3.83, 18.39], [0.01, 5.19, 7.27], [-1.83, 1.23, 6.96], [-1.82, 3.96, 6.96], [-1.83, 2.6, 8.87], [-3.67, 3.88, 8.93], [0.0, 6.51, 8.92], [0.0, 5.19, 10.77], [-1.84, 1.32, 10.76], [-1.84, 3.88, 10.75], [-1.84, 2.6, 12.59], [-3.67, 3.89, 12.59], [0.0, 6.49, 12.59], [0.01, 5.19, 14.39], [-1.83, 1.3, 14.46], [-1.83, 3.91, 14.45], [-1.82, 2.62, 16.31], [-3.68, 3.86, 16.19], [-0.04, 6.54, 16.22], [-0.09, 5.44, 18.19], [1.83, 6.06, 17.52], [-1.82, 4.36, 17.52], [-6.71, 7.7, 31.5], [-9.17, 7.14, 31.4], [2.56, 3.91, 31.35], [-10.32, 5.02, 31.11], [-5.05, 8.79, 30.69], [-7.89, 5.58, 30.27], [-5.88, 7.01, 29.32], [-8.04, 8.03, 29.31], [-9.9, 6.68, 28.87], [-5.98, 9.47, 28.75], [-7.64, 5.79, 27.89], [-7.91, 9.3, 27.56], [-6.36, 7.77, 26.91], [-8.36, 3.99, 26.96], [-8.71, 7.52, 26.57], [-10.05, 5.39, 26.56], [2.98, 4.27, 25.19], [-7.98, 5.42, 25.2], [-7.22, 7.38, 24.81], [-5.31, 8.46, 24.79], [-9.95, 5.29, 24.25], [-9.16, 7.33, 23.9], [-7.06, 8.7, 23.03], [-6.75, 6.26, 22.93], [-8.68, 4.92, 22.57], [0.15, 0.88, 22.47], [-8.85, 7.54, 21.55], [-6.71, 7.6, 21.08], [-7.59, 9.59, 20.75], [-9.58, 5.72, 20.61], [-7.5, 5.7, 20.6], [-5.25, 8.77, 19.93], [1.85, 5.97, 31.5], [-0.61, 5.41, 31.4], [-3.56, 2.18, 31.35], [-1.76, 3.29, 31.11], [-0.15, 1.87, 30.69], [0.67, 3.85, 30.27], [2.69, 5.28, 29.32], [0.52, 6.3, 29.31], [-1.34, 4.95, 28.87], [-1.09, 2.55, 28.75], [0.92, 4.06, 27.89], [-3.01, 2.37, 27.56], [-1.46, 0.85, 26.91], [0.21, 2.26, 26.96], [-0.15, 5.79, 26.57], [-1.49, 3.66, 26.56], [-3.08, 2.51, 25.11], [0.54, 3.73, 25.18], [1.3, 5.66, 24.7], [-0.51, 1.6, 24.81], [-1.37, 3.55, 24.13], [-0.6, 5.58, 23.68], [-2.18, 1.77, 22.83], [1.79, 4.57, 22.8], [-0.08, 3.25, 22.4], [-2.35, 4.2, 22.32], [-0.4, 5.9, 21.22], [1.71, 5.81, 20.9], [-2.74, 2.66, 20.16], [-0.99, 3.91, 20.51], [1.13, 3.86, 19.97], [-0.31, 1.83, 20.23], [-4.27, 4.24, 31.5], [-6.72, 3.68, 31.4], [-6.01, 5.64, 31.35], [-4.2, 6.75, 31.11], [-2.6, 5.33, 30.69], [-1.77, 7.31, 30.27], [-3.43, 3.55, 29.32], [-5.6, 4.57, 29.31], [-3.79, 8.41, 28.87], [-3.54, 6.01, 28.75], [-1.52, 7.52, 27.89], [-5.46, 5.83, 27.56], [-3.91, 4.31, 26.91], [-2.24, 5.72, 26.96], [-6.26, 4.06, 26.57], [-3.93, 7.12, 26.56], [-5.52, 5.95, 25.16], [-1.88, 7.15, 25.16], [-4.78, 3.9, 24.74], [-2.9, 5.01, 24.78], [-3.83, 6.98, 24.12], [-6.7, 3.82, 23.79], [-4.58, 5.22, 22.91], [-4.36, 2.8, 22.79], [-2.57, 6.69, 22.4], [-4.77, 7.78, 22.25], [-6.34, 3.91, 21.41], [-4.28, 3.98, 20.88], [-5.1, 6.02, 20.52], [-3.48, 7.45, 20.36], [-5.24, 2.57, 19.28], [-2.65, 5.41, 20.32]], "largest_force_eV_per_A": 0.028}, "run_times": ["structure search with the learned potential PET-MAD and D3 (180 atoms): 310 s on 16 vCPUs (AMD EPYC).", "r²SCAN+rVV10 relaxation of a slab in our DFT code, 3 runs (84 to 180 atoms): 62 to 1,355 s each on 16 vCPUs (Intel Xeon).", "r²SCAN+rVV10 single point of a slab in our DFT code, 3 runs (84 to 180 atoms): 104 to 519 s each on 16 vCPUs (Intel Xeon)."]}